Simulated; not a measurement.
{"pair": "Mn–Os", "atomic_numbers": [25, 76], "series": ["Short-range repulsion between Mn and another atom", "Short-range repulsion between Os and another atom"], "about": "The energy of two neutral atoms as they're pushed together, over that of the separate atoms in the same method. It sets how an ion scatters and slows in plasma etching, sputtering and implantation. Each value is that of the lowest electronic state found with the nuclei at rest. A real collision can be too fast to stay in that state, and can eject electrons, and in a solid the neighbours change the last few eV.", "method": "All-electron calculations in PySCF, spin-unrestricted, with scalar relativity (spin-free X2C), Gaussian nuclei, density fitting and no spin–orbit coupling. The basis is Dyall's uncontracted all-electron triple-zeta one, to which we added even-tempered diffuse functions, and d and f functions in its gaps. It has no counterpoise correction. Of the functionals, r²SCAN is the main one, and only ωB97M-V has a term for dispersion.", "search": "At each distance r²SCAN searched the spins and the numbers of filled σ, π, δ and φ orbitals, in the like double-zeta basis, with real orbitals and the symmetry C2v. It moved one electron at a time, tried the neighbouring distances' configurations and orbitals, and tried opposite spins on the two atoms. The other methods ranked up to twelve of its configurations within 2 eV of its lowest, in that basis. Its own lowest few and each of theirs were then run in the triple-zeta basis, where each method gives its lowest. They all start from r²SCAN's orbitals, so they can miss a state that it puts higher or lacks, as where Hartree–Fock would part the two spins further, or slide into another of the same symmetry. No solution's stability was tested, so one may be a saddle point, and too high. For each free atom, up to eight within 2 eV were run in every method. A d-block atom was also run from every high-spin filling of its s and d orbitals, and of their hybrids. Under about 100 eV, Hartree–Fock then made a like search of its own for the pair, and gives the lower of its two results. MP2 and CCSD(T) weren't run on that search's states.", "correlated_methods": "CCSD(T) is unrestricted MP2 in the triple-zeta basis, plus the difference between CCSD(T) and MP2 in the double-zeta one, without its highest empty orbitals. For the pair it's the lowest over the configurations that are lowest in r²SCAN, ωB97M-V or MP2. A run with an amplitude over 0.6 has broken down, and isn't counted, for the pair or for an atom. CCSD(T) also needs the same Hartree–Fock determinant in both bases. So under 100 eV it isn't given where a jump in the difference between their MP2 correlation energies suggests otherwise, as at about 0.2% of points. MP2 and CCSD(T) correlate the outer 15 of the 101 electrons, and are given only at distances where a gap still lies between those and the rest. In MP2 tests of four heavy pairs that freeze shallow shells, that raised the repulsion by up to 4% at 20 to 110 eV, and by up to 16% at a few eV.", "formulas": "ZBL, Kr–C and Molière aren't calculations of this pair. They're the general screened Coulomb formulas that simulators of sputtering and implantation use, with the last two on Firsov's screening length, as in SDTrimSP's manual (Mutzke et al., report IPP 2019-02).", "numerical_checks": "A sample of 89 pairs was searched again, about twice as widely. Atoms with open d shells are the hardest to search, and there is one such atom in 39 of those pairs, and two in 14. Of the sample's 1845 distances, the second search was over 0.05 eV lower at 5 (at worst by 0.08 eV, for Mg–La at 2.2 Å, or 4% of its energy of 2.11 eV), and the first at 4 (at worst by 0.12 eV, for Br–Zr at 2 Å, or 7.1% of its energy of -1.67 eV). At 24 test geometries of 12 pairs, a much finer grid, exact integrals on the same density, and dropping fewer nearly dependent functions each moved r²SCAN's repulsion by at most 0.004 eV, and at most 0.7%.", "lab_check": "This sort of pair hasn't been checked against measurements, which we have only for pairs of noble gases. Pairs of noble gases missed our check against 26 curves of 14 pairs, which were fitted to the scattering of fast beams between 1954 and 1974, and mostly come from one review (Leonas, Sov. Phys. Usp. 15, 266 (1973)). At the middles of those curves, from 0.4 to 78 eV, r²SCAN's closest approach is off by a mean 5.4% (the mark was 5%, the signed mean is +3.7% and the worst 13%), CCSD(T)'s by 5.4% and the ZBL formula's by 9.7%. In its changes between pairs, of a mean 0.61 Å, r²SCAN is off by 21% (the mark was a third), with the right sign in 219 of the 222 over 0.1 Å.", "doubts": ["All the methods lack spin–orbit coupling, which is strong in Os. In rough tests of six pairs with W, Pt, Pb or Bi (smeared r²SCAN without spin, in the double-zeta basis), it raised the repulsion by 8 to 48% at 2 to 5 eV, and moved it by up to 5% near 35 eV, and by at most 0.6% over 200 eV. So the last few eV are probably too low, and the free atom's spin needn't be the real one's.", "Some of these results are doubtful; see the notes after them."], "free_atoms_in_r²SCAN": {"Mn": {"spin": 5, "highest_filled_level_eV": -4.55}, "Os": {"spin": 4, "highest_filled_level_eV": -5.02}}, "energies_eV": [{"distance_Å": 0.3, "r²SCAN": 10438.0, "LDA": 10416.7, "PBE0": 10433.1, "ωB97M-V": 10438.0, "Hartree–Fock": 10445.8, "MP2": 10440.4, "CCSD(T)": 10441.3, "ZBL": 11343.3, "Kr–C": 10481.9, "Molière": 11229.9}, {"distance_Å": 0.35, "r²SCAN": 6928.8, "LDA": 6910.7, "PBE0": 6925.0, "ωB97M-V": 6929.2, "Hartree–Fock": 6937.0, "MP2": 6932.1, "CCSD(T)": 6932.9, "ZBL": 7581.0, "Kr–C": 6972.5, "Molière": 7826.8}, {"distance_Å": 0.4, "r²SCAN": 4695.5, "LDA": 4680.8, "PBE0": 4692.9, "ωB97M-V": 4695.8, "Hartree–Fock": 4702.9, "ZBL": 5245.0, "Kr–C": 4791.0, "Molière": 5622.6}, {"distance_Å": 0.45, "r²SCAN": 3275.1, "LDA": 3262.9, "PBE0": 3273.3, "ωB97M-V": 3275.8, "Hartree–Fock": 3282.0, "ZBL": 3730.6, "Kr–C": 3379.6, "Molière": 4126.9}, {"distance_Å": 0.5, "r²SCAN": 2349.7, "LDA": 2339.3, "PBE0": 2348.5, "ωB97M-V": 2351.0, "Hartree–Fock": 2355.8, "ZBL": 2713.8, "Kr–C": 2436.4, "Molière": 3077.3}, {"distance_Å": 0.6, "r²SCAN": 1272.4, "LDA": 1264.7, "PBE0": 1272.0, "ωB97M-V": 1274.2, "Hartree–Fock": 1279.8, "ZBL": 1513.3, "Kr–C": 1333.8, "Molière": 1769.2}, {"distance_Å": 0.7, "r²SCAN": 697.7, "LDA": 691.6, "PBE0": 697.6, "ωB97M-V": 699.2, "Hartree–Fock": 704.7, "ZBL": 889.4, "Kr–C": 770.0, "Molière": 1049.2}, {"distance_Å": 0.8, "r²SCAN": 389.3, "LDA": 384.6, "PBE0": 389.6, "ωB97M-V": 390.8, "Hartree–Fock": 396.2, "ZBL": 543.6, "Kr–C": 462.0, "Molière": 635.8}, {"distance_Å": 0.9, "r²SCAN": 223.5, "LDA": 219.6, "PBE0": 224.0, "ωB97M-V": 225.1, "Hartree–Fock": 231.0, "ZBL": 342.6, "Kr–C": 285.1, "Molière": 391.5}, {"distance_Å": 1.0, "r²SCAN": 130.7, "LDA": 126.8, "PBE0": 131.3, "ωB97M-V": 132.2, "Hartree–Fock": 139.2, "MP2": 131.7, "CCSD(T)": 133.8, "ZBL": 221.5, "Kr–C": 179.7, "Molière": 244.1}, {"distance_Å": 1.1, "r²SCAN": 76.24, "LDA": 72.39, "PBE0": 76.83, "ωB97M-V": 77.71, "Hartree–Fock": 85.36, "MP2": 76.54, "CCSD(T)": 79.02, "ZBL": 146.4, "Kr–C": 115.0, "Molière": 153.7}, {"distance_Å": 1.2, "r²SCAN": 43.41, "LDA": 39.7, "PBE0": 44.2, "ωB97M-V": 45.04, "Hartree–Fock": 53.42, "MP2": 43.13, "CCSD(T)": 45.97, "ZBL": 98.74, "Kr–C": 74.54, "Molière": 97.65}, {"distance_Å": 1.3, "r²SCAN": 23.85, "LDA": 20.23, "PBE0": 24.83, "ωB97M-V": 25.67, "Hartree–Fock": 34.6, "MP2": 22.98, "CCSD(T)": 26.23, "ZBL": 67.79, "Kr–C": 48.75, "Molière": 62.45}, {"distance_Å": 1.4, "r²SCAN": 12.38, "LDA": 8.841, "PBE0": 13.55, "ωB97M-V": 14.43, "Hartree–Fock": 23.65, "MP2": 11.24, "CCSD(T)": 14.67, "ZBL": 47.31, "Kr–C": 32.13, "Molière": 40.18}, {"distance_Å": 1.5, "r²SCAN": 5.813, "LDA": 2.35, "PBE0": 7.154, "ωB97M-V": 8.091, "Hartree–Fock": 17.11, "MP2": 4.832, "CCSD(T)": 8.065, "ZBL": 33.52, "Kr–C": 21.3, "Molière": 25.98}, {"distance_Å": 1.6, "r²SCAN": 2.189, "LDA": -1.209, "PBE0": 3.657, "ωB97M-V": 4.664, "Hartree–Fock": 12.54, "MP2": 5.105, "CCSD(T)": 4.288, "ZBL": 24.08, "Kr–C": 14.2, "Molière": 16.88}, {"distance_Å": 1.8, "r²SCAN": -0.557, "LDA": -3.789, "PBE0": 0.889, "ωB97M-V": 1.889, "Hartree–Fock": 6.484, "MP2": 2.664, "CCSD(T)": 1.166, "ZBL": 12.87, "Kr–C": 6.384, "Molière": 7.201}, {"distance_Å": 2.0, "r²SCAN": -1.623, "LDA": -3.735, "PBE0": -0.637, "ωB97M-V": 0.256, "Hartree–Fock": 3.0, "MP2": 1.012, "CCSD(T)": 0.203, "ZBL": 7.155, "Kr–C": 2.909, "Molière": 3.111}], "closest_approach": {"about": "The turning point of a head-on collision with that energy in the centre-of-mass frame, by interpolating each method's energies.", "values": [{"energy_eV": 1, "distance_Å": {"r²SCAN": 1.661, "LDA": 1.53, "PBE0": 1.789, "ωB97M-V": 1.88, "CCSD(T)": 1.821, "ZBL": 2.743, "Kr–C": 2.276, "Molière": 2.274}, "formulas'_errors_in_%_of_r²SCAN's_distance": {"ZBL": 65.1, "Kr–C": 37.0, "Molière": 36.9}, "of_the_methods_but_Hartree–Fock": {"spread_in_%_of_r²SCAN's_distance": 21.1, "against_ZBL": "all stop the atoms closer together"}}, {"energy_eV": 3, "distance_Å": {"r²SCAN": 1.57, "LDA": 1.487, "PBE0": 1.632, "ωB97M-V": 1.704, "MP2": 1.771, "CCSD(T)": 1.657, "ZBL": 2.316, "Kr–C": 1.992, "Molière": 2.009}, "formulas'_errors_in_%_of_r²SCAN's_distance": {"ZBL": 47.5, "Kr–C": 26.9, "Molière": 27.9}, "of_the_methods_but_Hartree–Fock": {"spread_in_%_of_r²SCAN's_distance": 18.1, "against_ZBL": "all stop the atoms closer together"}}, {"energy_eV": 10, "distance_Å": {"r²SCAN": 1.43, "LDA": 1.387, "PBE0": 1.448, "ωB97M-V": 1.463, "Hartree–Fock": 1.671, "MP2": 1.413, "CCSD(T)": 1.465, "ZBL": 1.885, "Kr–C": 1.687, "Molière": 1.723}, "formulas'_errors_in_%_of_r²SCAN's_distance": {"ZBL": 31.8, "Kr–C": 18.0, "Molière": 20.5}, "of_the_methods_but_Hartree–Fock": {"spread_in_%_of_r²SCAN's_distance": 5.4, "against_ZBL": "all stop the atoms closer together"}}, {"energy_eV": 30, "distance_Å": {"r²SCAN": 1.263, "LDA": 1.243, "PBE0": 1.268, "ωB97M-V": 1.273, "Hartree–Fock": 1.336, "MP2": 1.259, "CCSD(T)": 1.276, "ZBL": 1.533, "Kr–C": 1.417, "Molière": 1.467}, "formulas'_errors_in_%_of_r²SCAN's_distance": {"ZBL": 21.4, "Kr–C": 12.2, "Molière": 16.2}, "of_the_methods_but_Hartree–Fock": {"spread_in_%_of_r²SCAN's_distance": 2.6, "against_ZBL": "all stop the atoms closer together"}}, {"energy_eV": 100, "distance_Å": {"r²SCAN": 1.05, "LDA": 1.043, "PBE0": 1.051, "ωB97M-V": 1.053, "Hartree–Fock": 1.067, "MP2": 1.052, "CCSD(T)": 1.056, "ZBL": 1.197, "Kr–C": 1.132, "Molière": 1.195}, "formulas'_errors_in_%_of_r²SCAN's_distance": {"ZBL": 14.0, "Kr–C": 7.8, "Molière": 13.8}, "of_the_methods_but_Hartree–Fock": {"spread_in_%_of_r²SCAN's_distance": 1.3, "against_ZBL": "all stop the atoms closer together"}}, {"energy_eV": 300, "distance_Å": {"r²SCAN": 0.846, "LDA": 0.844, "PBE0": 0.847, "ωB97M-V": 0.847, "Hartree–Fock": 0.851, "ZBL": 0.93, "Kr–C": 0.889, "Molière": 0.956}, "formulas'_errors_in_%_of_r²SCAN's_distance": {"ZBL": 9.9, "Kr–C": 5.1, "Molière": 12.9}, "of_the_methods_but_Hartree–Fock": {"spread_in_%_of_r²SCAN's_distance": 0.4, "against_ZBL": "all stop the atoms closer together"}}, {"energy_eV": 1000, "distance_Å": {"r²SCAN": 0.64, "LDA": 0.639, "PBE0": 0.64, "ωB97M-V": 0.64, "Hartree–Fock": 0.641, "ZBL": 0.677, "Kr–C": 0.651, "Molière": 0.709}, "formulas'_errors_in_%_of_r²SCAN's_distance": {"ZBL": 5.8, "Kr–C": 1.8, "Molière": 10.9}, "of_the_methods_but_Hartree–Fock": {"spread_in_%_of_r²SCAN's_distance": 0.2, "against_ZBL": "all stop the atoms closer together"}}, {"energy_eV": 3000, "distance_Å": {"r²SCAN": 0.4629, "LDA": 0.4623, "PBE0": 0.4628, "ωB97M-V": 0.4629, "Hartree–Fock": 0.4632, "ZBL": 0.4839, "Kr–C": 0.4679, "Molière": 0.504}, "formulas'_errors_in_%_of_r²SCAN's_distance": {"ZBL": 4.5, "Kr–C": 1.1, "Molière": 9.0}, "of_the_methods_but_Hartree–Fock": {"spread_in_%_of_r²SCAN's_distance": 0.1, "against_ZBL": "all stop the atoms closer together"}}]}, "momentum_transfer_cross_section": {"about": "The classical scattering integral of 1 − cos θ over the impact area, at that energy in the centre-of-mass frame, by our own quadrature. A calculated curve counts only where it's positive, so the pair's attraction is left out. The nuclear stopping is the energy that the moving atom loses to one at rest, integrated over the impact area, and so is that area times half its loss in a head-on collision. It's for the elements' mean masses, and leaves out electronic stopping.", "values": [{"energy_eV": 100, "area_Å²": {"r²SCAN": 3.91, "LDA": 3.86, "PBE0": 3.91, "ωB97M-V": 3.91, "CCSD(T)": 3.94, "ZBL": 5.21, "Kr–C": 4.62, "Molière": 5.07}, "formulas'_errors_in_%_of_r²SCAN's_area": {"ZBL": 33.3, "Kr–C": 18.0, "Molière": 29.6}, "nuclear_stopping": {"Mn on Os": {"energy_in_the_laboratory_eV": 129, "eV_Å²": {"r²SCAN": 175.0, "ZBL": 234.0}}, "Os on Mn": {"energy_in_the_laboratory_eV": 446, "eV_Å²": {"r²SCAN": 607.0, "ZBL": 809.0}}}}, {"energy_eV": 300, "area_Å²": {"r²SCAN": 2.62, "LDA": 2.61, "PBE0": 2.62, "ωB97M-V": 2.62, "ZBL": 3.22, "Kr–C": 2.93, "Molière": 3.34}, "formulas'_errors_in_%_of_r²SCAN's_area": {"ZBL": 22.8, "Kr–C": 11.9, "Molière": 27.5}, "nuclear_stopping": {"Mn on Os": {"energy_in_the_laboratory_eV": 387, "eV_Å²": {"r²SCAN": 352.0, "ZBL": 433.0}}, "Os on Mn": {"energy_in_the_laboratory_eV": 1339, "eV_Å²": {"r²SCAN": 1220.0, "ZBL": 1500.0}}}}, {"energy_eV": 1000, "area_Å²": {"r²SCAN": 1.54, "LDA": 1.54, "PBE0": 1.54, "ωB97M-V": 1.54, "ZBL": 1.77, "Kr–C": 1.63, "Molière": 1.92}, "formulas'_errors_in_%_of_r²SCAN's_area": {"ZBL": 14.5, "Kr–C": 5.7, "Molière": 24.7}, "nuclear_stopping": {"Mn on Os": {"energy_in_the_laboratory_eV": 1289, "eV_Å²": {"r²SCAN": 692.0, "ZBL": 792.0}}, "Os on Mn": {"energy_in_the_laboratory_eV": 4463, "eV_Å²": {"r²SCAN": 2400.0, "ZBL": 2740.0}}}}, {"energy_eV": 3000, "area_Å²": {"r²SCAN": 0.857, "LDA": 0.855, "PBE0": 0.856, "ωB97M-V": 0.857, "ZBL": 0.94, "Kr–C": 0.875, "Molière": 1.03}, "formulas'_errors_in_%_of_r²SCAN's_area": {"ZBL": 9.7, "Kr–C": 2.2, "Molière": 20.7}, "nuclear_stopping": {"Mn on Os": {"energy_in_the_laboratory_eV": 3866, "eV_Å²": {"r²SCAN": 1150.0, "ZBL": 1260.0}}, "Os on Mn": {"energy_in_the_laboratory_eV": 13388, "eV_Å²": {"r²SCAN": 3990.0, "ZBL": 4380.0}}}}]}, "electronic_states": {"about": "In r²SCAN. The screening is the energy as a share of the bare nuclei's repulsion. The spin is the excess of electrons with one spin over those with the other, or 2S. Where S² is well over S(S + 1), the determinant mixes several spin states, and its spin needn't be the true ground state's. Other methods' spins are given where their lowest configuration's differs. A dipole is positive if the second atom's end is. The next configuration's energy is over the lowest's, and is given only where one that was run lies within 1 eV. It has to differ in its numbers of σ, π, δ or φ electrons, or of doubly filled orbitals.", "values": [{"distance_Å": 0.3, "screening": 0.114, "electrons": "35 σ, 42 π, 20 δ, 4 φ", "spin": 3, "S²": 3.77, "highest_filled_level_eV": -5.59, "dipole_D": 0.03, "next_configuration_eV": 0.98, "starts_tried": 15}, {"distance_Å": 0.35, "screening": 0.0886, "electrons": "35 σ, 42 π, 20 δ, 4 φ", "spin": 3, "S²": 3.76, "highest_filled_level_eV": -7.07, "dipole_D": 0.71, "starts_tried": 18}, {"distance_Å": 0.4, "screening": 0.0686, "electrons": "36 σ, 41 π, 20 δ, 4 φ", "spin": 1, "S²": 0.76, "highest_filled_level_eV": -4.19, "dipole_D": -2.49, "next_configuration_eV": 0.82, "starts_tried": 15}, {"distance_Å": 0.45, "screening": 0.0539, "electrons": "37 σ, 40 π, 20 δ, 4 φ", "spin": 1, "S²": 0.75, "highest_filled_level_eV": -4.19, "dipole_D": 0.18, "spin_in_other_methods": {"Hartree–Fock": 3}, "next_configuration_eV": 0.35, "starts_tried": 20}, {"distance_Å": 0.5, "screening": 0.0429, "electrons": "36 σ, 42 π, 19 δ, 4 φ", "spin": 3, "S²": 3.77, "highest_filled_level_eV": -3.93, "dipole_D": -1.13, "spin_in_other_methods": {"LDA": 1, "Hartree–Fock": 5}, "next_configuration_eV": 0.23, "starts_tried": 27}, {"distance_Å": 0.6, "screening": 0.0279, "electrons": "37 σ, 42 π, 18 δ, 4 φ", "spin": 5, "S²": 8.75, "highest_filled_level_eV": -3.51, "dipole_D": 4.89, "next_configuration_eV": 0.27, "starts_tried": 19}, {"distance_Å": 0.7, "screening": 0.0179, "electrons": "38 σ, 42 π, 17 δ, 4 φ", "spin": 3, "S²": 3.81, "highest_filled_level_eV": -4.67, "dipole_D": -1.33, "next_configuration_eV": 0.27, "starts_tried": 30}, {"distance_Å": 0.8, "screening": 0.0114, "electrons": "38 σ, 42 π, 17 δ, 4 φ", "spin": 3, "S²": 3.8, "highest_filled_level_eV": -4.4, "dipole_D": -1.14, "next_configuration_eV": 0.6, "starts_tried": 23}, {"distance_Å": 0.9, "screening": 0.00735, "electrons": "38 σ, 42 π, 17 δ, 4 φ", "spin": 3, "S²": 3.81, "highest_filled_level_eV": -4.36, "dipole_D": -1.07, "next_configuration_eV": 0.47, "starts_tried": 23}, {"distance_Å": 1.0, "screening": 0.00478, "electrons": "38 σ, 42 π, 17 δ, 4 φ", "spin": 3, "S²": 3.82, "highest_filled_level_eV": -4.31, "dipole_D": -0.98, "next_configuration_eV": 0.08, "starts_tried": 25}, {"distance_Å": 1.1, "screening": 0.00307, "electrons": "39 σ, 40 π, 18 δ, 4 φ", "spin": 3, "S²": 3.76, "highest_filled_level_eV": -3.56, "dipole_D": -0.09, "spin_in_other_methods": {"Hartree–Fock": 1}, "next_configuration_eV": 0.02, "starts_tried": 21}, {"distance_Å": 1.2, "screening": 0.0019, "electrons": "39 σ, 40 π, 18 δ, 4 φ", "spin": 3, "S²": 3.76, "highest_filled_level_eV": -3.66, "dipole_D": -0.16, "next_configuration_eV": 0.31, "starts_tried": 41}, {"distance_Å": 1.3, "screening": 0.00113, "electrons": "39 σ, 40 π, 18 δ, 4 φ", "spin": 3, "S²": 3.77, "highest_filled_level_eV": -3.75, "dipole_D": -0.13, "next_configuration_eV": 0.58, "starts_tried": 38}, {"distance_Å": 1.4, "screening": 0.000633, "electrons": "39 σ, 40 π, 18 δ, 4 φ", "spin": 3, "S²": 3.77, "highest_filled_level_eV": -3.85, "dipole_D": -0.09, "spin_in_other_methods": {"MP2": 1}, "next_configuration_eV": 0.76, "starts_tried": 37}, {"distance_Å": 1.5, "screening": 0.000319, "electrons": "39 σ, 40 π, 18 δ, 4 φ", "spin": 3, "S²": 3.79, "highest_filled_level_eV": -3.96, "dipole_D": -0.1, "spin_in_other_methods": {"MP2": 1}, "next_configuration_eV": 0.75, "starts_tried": 38}, {"distance_Å": 1.6, "screening": 0.000128, "electrons": "39 σ, 40 π, 18 δ, 4 φ", "spin": 3, "S²": 3.81, "highest_filled_level_eV": -4.06, "dipole_D": -0.23, "spin_in_other_methods": {"MP2": 1}, "next_configuration_eV": 0.58, "starts_tried": 40}, {"distance_Å": 1.8, "screening": -3.67e-05, "electrons": "39 σ, 40 π, 18 δ, 4 φ", "spin": 3, "S²": 3.94, "highest_filled_level_eV": -4.22, "dipole_D": -0.99, "next_configuration_eV": 0.13, "starts_tried": 44}, {"distance_Å": 2.0, "screening": -0.000119, "electrons": "38 σ, 42 π, 17 δ, 4 φ", "spin": 3, "S²": 5.49, "highest_filled_level_eV": -3.96, "dipole_D": -1.08, "spin_in_other_methods": {"ωB97M-V": 7, "CCSD(T)": 7}, "next_configuration_eV": 0.14, "starts_tried": 60}]}, "convergence_with_the_basis": [{"distance_Å": 0.45, "r²SCAN_eV": {"double_zeta": 3314.9, "triple_zeta": 3275.1, "quadruple_zeta": 3271.2}, "triple_over_quadruple_in_%": 0.1}, {"distance_Å": 0.9, "r²SCAN_eV": {"double_zeta": 228.9, "triple_zeta": 223.5, "quadruple_zeta": 222.5}, "triple_over_quadruple_in_%": 0.5}, {"distance_Å": 1.3, "r²SCAN_eV": {"double_zeta": 24.61, "triple_zeta": 23.85, "quadruple_zeta": 23.65}, "triple_over_quadruple_in_%": 0.8}, {"distance_Å": 1.6, "r²SCAN_eV": {"double_zeta": 2.413, "triple_zeta": 2.189, "quadruple_zeta": 2.135}, "triple_over_quadruple_in_%": 2.5}], "against_VASP": {"about": "How close VASP's PAW files can come. These are other runs than those above: r²SCAN without spin and with Fermi smearing of 0.3 eV, for the pair and its atoms, so that both codes treat spin and occupations alike. The values are free energies. VASP had its PBE-made files, a cubic box of 11 Å and the stated cutoff. Its error is against PySCF with all electrons, and includes those of its frozen cores, its overlapping spheres, its cutoff and its box, and that of PySCF's basis. The box's reached 3.5% in tests with Cs, at 3 eV. VASP's error is given as a percentage only where the all-electron repulsion is over 3 eV. A null is a run that didn't converge or finish, as VASP's may not where its spheres overlap far.", "values": [{"distance_Å": 1.0, "all_electrons_eV": 124.1, "VASP_eV": {"Mn and Os at 400 eV": 44.33, "Mn_pv and Os_pv at 400 eV": 159.2, "Mn_sv_GW and Os_sv_GW at 900 eV": 162.0}, "error_in_%": {"Mn and Os at 400 eV": -64.3, "Mn_pv and Os_pv at 400 eV": 28.3, "Mn_sv_GW and Os_sv_GW at 900 eV": 30.6}}, {"distance_Å": 1.1, "all_electrons_eV": 69.58, "VASP_eV": {"Mn and Os at 400 eV": 21.41, "Mn_pv and Os_pv at 400 eV": 95.25, "Mn_sv_GW and Os_sv_GW at 900 eV": 89.78}, "error_in_%": {"Mn and Os at 400 eV": -69.2, "Mn_pv and Os_pv at 400 eV": 36.9, "Mn_sv_GW and Os_sv_GW at 900 eV": 29.0}}, {"distance_Å": 1.2, "all_electrons_eV": 36.99, "VASP_eV": {"Mn and Os at 400 eV": 9.031, "Mn_pv and Os_pv at 400 eV": 54.68, "Mn_sv_GW and Os_sv_GW at 900 eV": 46.32}, "error_in_%": {"Mn and Os at 400 eV": -75.6, "Mn_pv and Os_pv at 400 eV": 47.8, "Mn_sv_GW and Os_sv_GW at 900 eV": 25.2}}, {"distance_Å": 1.3, "all_electrons_eV": 17.52, "VASP_eV": {"Mn and Os at 400 eV": 2.795, "Mn_pv and Os_pv at 400 eV": 28.84, "Mn_sv_GW and Os_sv_GW at 900 eV": 21.32}, "error_in_%": {"Mn and Os at 400 eV": -84.0, "Mn_pv and Os_pv at 400 eV": 64.5, "Mn_sv_GW and Os_sv_GW at 900 eV": 21.6}}, {"distance_Å": 1.4, "all_electrons_eV": 6.092, "VASP_eV": {"Mn and Os at 400 eV": -1.058, "Mn_pv and Os_pv at 400 eV": 12.94, "Mn_sv_GW and Os_sv_GW at 900 eV": 7.574}, "error_in_%": {"Mn and Os at 400 eV": -117.4, "Mn_pv and Os_pv at 400 eV": 112.5, "Mn_sv_GW and Os_sv_GW at 900 eV": 24.3}}, {"distance_Å": 1.5, "all_electrons_eV": -0.446, "VASP_eV": {"Mn and Os at 400 eV": -3.825, "Mn_pv and Os_pv at 400 eV": 3.557, "Mn_sv_GW and Os_sv_GW at 900 eV": 0.224}}, {"distance_Å": 1.6, "all_electrons_eV": -4.034, "VASP_eV": {"Mn and Os at 400 eV": -5.585, "Mn_pv and Os_pv at 400 eV": -1.758, "Mn_sv_GW and Os_sv_GW at 900 eV": -3.673}}, {"distance_Å": 1.8, "all_electrons_eV": -6.656, "VASP_eV": {"Mn and Os at 400 eV": -6.982, "Mn_pv and Os_pv at 400 eV": -5.973, "Mn_sv_GW and Os_sv_GW at 900 eV": -6.546}}, {"distance_Å": 2.0, "all_electrons_eV": -6.652, "VASP_eV": {"Mn and Os at 400 eV": -6.721, "Mn_pv and Os_pv at 400 eV": -6.457, "Mn_sv_GW and Os_sv_GW at 900 eV": -6.619}}, {"distance_Å": 2.2, "all_electrons_eV": null, "VASP_eV": {"Mn and Os at 400 eV": -5.782, "Mn_pv and Os_pv at 400 eV": -5.714, "Mn_sv_GW and Os_sv_GW at 900 eV": -5.766}}]}, "notes_on_the_results": {"doubts": ["At 1.5, 1.6 Å a coupled-cluster amplitude is over 0.25, so one determinant describes the pair poorly, and MP2 and CCSD(T) are less sure there.", "At 1.3, 1.4, 1.5 Å MP2 is over 1.5 eV and over 10% from CCSD(T), so its second order isn't enough there."]}, "run_times": ["a free atom's levels in PySCF, in r²SCAN and then Hartree–Fock, to choose its frozen core, 2 runs (1 atoms): 7 to 20 s each on 16 vCPUs (AMD EPYC).", "all-electron runs of a free atom in PySCF: a search of its configurations in r²SCAN, and then LDA, PBE0, ωB97M-V, Hartree–Fock, MP2 and CCSD(T), 2 runs (1 atoms): 27 to 340 s each on 16 vCPUs (AMD EPYC, Intel Xeon).", "all-electron runs of the pair at each distance in PySCF: a search of its configurations in r²SCAN, and then LDA, PBE0, ωB97M-V, Hartree–Fock, MP2 and CCSD(T) (2 atoms): 21,801 s on 32 vCPUs (Intel Xeon).", "a search of the pair's configurations, in all-electron Hartree–Fock in PySCF (2 atoms): 5,645 s on 32 vCPUs (Intel Xeon).", "all-electron runs of a free atom in PySCF, from each high-spin filling of its s and d orbitals: r²SCAN, LDA, PBE0, ωB97M-V, Hartree–Fock, MP2 and CCSD(T), 2 runs (1 atoms): 72 to 631 s each on 16 vCPUs (AMD EPYC).", "all-electron r²SCAN single points without spin in PySCF, of the pair and its atoms (2 atoms): 432 s on 16 vCPUs (AMD EPYC)."]}